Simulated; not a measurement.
{"formula": "K2SrP4O12", "space_group": "I-4", "property": "point defect", "of": {"defect": "interstitial Sr"}, "method": {"name": "r²SCAN supercell at one k-point, searched from several starting structures in PBEsol, corrected for its size, and set against HSE06's band edges", "program": "VASP 6.6.1, with our DFT code for the band edges and the permittivity, and pydefect 0.10.1 for the correction", "known_error": "This sort of defect wasn't checked systematically, but donors' levels deeper than 0.1 eV were 0.4 eV from measured ones on average, and anion vacancies' 0.6 eV; formation energies were 0.5 eV off for Schottky and Frenkel pairs, nearly all in halides, and a like calculation of neutral oxygen vacancies was 0.8 eV off."}, "notes": ["The remaining notes are on the crystal's structure and ground state.", "The gap in r²SCAN is typically 20 to 30% too narrow, by our tests."], "caution": "Some of these results are doubtful; see the notes after them.", "structure": {"cell": {"a": 7.441, "c": 10.164}, "sites": [["K", "4e", 0, 0, 0.1737], ["Sr", "2c", 0, 0.5, 0.25], ["P", "8g", 0.1586, 0.2193, 0.5338], ["O", "8g", 0.0535, 0.8045, 0.5651], ["O", "8g", 0.1134, 0.6926, 0.0415], ["O", "8g", 0.1887, 0.7521, 0.3369]], "relaxed_in": "r²SCAN", "starting_structure": "a measured one from the Crystallography Open Database"}, "values": {"host_band_gap_eV": 7.64, "stable_charges": [2, 1], "further_charges_may_be_stable": true, "transition_levels": [{"charges": "+2/+1", "above_valence_band_eV": null, "below_conduction_band_eV": null}], "formation_energy_with_fermi_level_at_valence_band_top_eV": {"+2": -5.45, "+1": null}, "formation_energy_with_fermi_level_in_mid_gap_eV": 2.19, "growth_for_these_energies": {"favours_the_defect": "most", "chemical_potentials_from_elements_at_0_K_eV": {"Sr": -5.08}, "in_equilibrium_with": ["elemental P", "solid KPO₃ from the Materials Project", "solid Sr₂P₂O₇ from the Materials Project"]}, "opposite_growth": {"chemical_potentials_from_elements_at_0_K_eV": {"Sr": -8.95}, "in_equilibrium_with": ["O₂ gas at 1000 K and 1 bar", "solid KPO₃ from the Materials Project", "solid P₂O₅ from the Materials Project"], "adds_to_formation_energy_eV": 3.86}, "unpaired_electrons": {"+2": 0, "+1": 1}}, "ground_state": {"method": "r²SCAN", "program": "our DFT code", "energy_above_hull_meV_per_atom": 0, "magnetic_order": "none"}, "notes_on_the_results": {"notes": ["Charges from +2 to 0 were calculated, in a supercell of 76 atoms whose images lie 10.5 Å apart. There, at one k-point, VASP relaxed five defect structures with PBEsol, and then, with r²SCAN, the best at each charge that the defect held. A relaxation stops, often at its first step in the second functional, once it is predicted to gain under 4 meV more in the first or 8 meV in the second, and that gain is counted. One that runs out of steps may have up to 50 meV left. The size correction (after Kumagai and Oba) uses a static permittivity of 5.5 to 6.1 by axis.", "Aligned by the mean electrostatic potential, HSE06's valence-band top lies 0.84 eV below r²SCAN's, and its conduction-band bottom 0.27 eV above r²SCAN's, whose gap is 6.53 eV with the supercell's settings. Unless it is said below, a deep level stays put while those edges move, so its depth changes by that edge's shift.", "It isn't known whether the defect can turn negative.", "At a charge of +2, it has 12 O at 2.83 to 3.33 Å and 4 P at 3.19 Å. At a charge of +1 the defect has the localised electron. 35% of its orbital is on one P, with 57% in all on four O nearby. The P's 4 bonds to O, of 1.48 to 1.63 Å, lengthen by between 0.03 and 0.59 Å. The P moves 0.24 Å relative to those neighbours.", "The following capture's numbers are only for information, and aren't settled, since the energy of one of its two charges isn't. At a charge of +1 the defect can capture a hole from the valence-band top, which frees 4.59 eV. The atoms then move, by 7.0 amu^½ Å in mass-weighted distance, and give 3.66 eV to phonons, so the emission peaks at 0.93 eV. Of that relaxation, 0.51 eV is the correction for the cell's size, mostly for the ions' polarisation beyond it. The motion and its forces are only those within the cell. By the forces that set off that motion, the phonons' mean energy is 48 meV, and so the Huang–Rhys factor is 76. That makes the band 0.99 eV wide at half its height in the cold, and 1.16 eV at 300 K. The two states' parabolas cross 0.06 eV up, which is the classical barrier to capture without light. Any error in HSE06's gap passes into these energies.", "These further numbers aren't settled. A state at a charge of 0 isn't counted, since this method can't put a further, loosely held electron on the same footing as the trapped first one. If it is counted, then by r²SCAN's own states, at +2, +1 and 0, without the trapped one, (+1/0) lies 0.18 eV below the conduction-band bottom. A carrier in a wide orbital is counted from its band edge there, and moves with it from r²SCAN to HSE06. The energy of so spread an electron depends on the cell. At its one k-point, the perfect crystal's lowest empty level lies 0.45 eV above the conduction-band bottom.", "At a charge of +1 the electron is loosely trapped. In our tests such ones came out up to 1.1 eV deeper than in HSE06, so that charge's energy and levels aren't settled. Whether a charge more negative than +1 is stable isn't known, since that turns on an energy that this method can't give.", "These numbers aren't settled, and are only for information. With the Fermi level at the valence-band top, the formation energy came out at −0.86 eV at a charge of +1 and 6.57 eV or less at 0. A bound isn't a run's energy, but that of the next charge with a weakly bound carrier added. A localised carrier's energy is from an orbital of the distorted cell without it, and moves with its band edge from r²SCAN to HSE06. Counted from the valence-band top, the runs put the level (+2/+1) at 4.59 eV.", "O₂ is taken as no richer than at 1000 K and 1 bar, and all else is at 0 K. With the Fermi level less than 2.73 eV above the valence-band top its energy is below zero, so it would form until it had pushed the Fermi level back.", "The size correction reaches 1.5 eV, so the energy at a charge of +2 is less sure. Only a few of its possible places were calculated, so a lower one may have been missed. Only the nearest neighbours are listed, so longer bonds may be left out. HSE06 often makes so wide a gap too narrow, by a few tenths of an eV or, in the widest, by over 2 eV, so levels may lie further from one edge or both than is given, and one just inside the true gap may be missed. The edges' error also passes into the formation energies of charged states, and of those with a shallow or localised carrier."]}, "run_times": {"this_property": ["Our DFT code, r²SCAN single point (19 atoms, 45 k-points): 7 s on 4 vCPUs (Intel Xeon).", "Our DFT code, HSE06 single point with band energies (19 atoms, 16 k-points, bands at 1 k-point): 42 s on 16 vCPUs (Intel Xeon).", "Our DFT code, r²SCAN single point with band energies (19 atoms, 4×4×4 k-mesh, bands at 4 k-points): 13 s on 4 vCPUs (Intel Xeon).", "Our DFT code, r²SCAN DFPT Γ-point phonons, permittivity and Born charges with their ground state (19 atoms, 45 k-points): 7.2 min on 16 vCPUs (Intel Xeon).", "pydefect, finite-size charge corrections, 9 runs: 2 to 7 s each on 4 vCPUs (AMD EPYC), summing to 25 s.", "Its runs, timed or not, include those on the perfect crystal, and any on an element, but not those behind its hull of competing phases."]}}